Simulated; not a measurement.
{"formula": "Sc4Pd5Pt4", "space_group": "I4/m", "property": "plasma frequency and Fermi velocity", "method": {"name": "r²SCAN", "program": "The DFT code and BoltzTraP2 26.3.1", "known_error": "In our tests on 28 metals, its plasma frequencies missed the measured ones by 13% in the median and were mostly too high, most of all in the magnets Fe and FeSn, at 1.7 and 2.6 times the measured."}, "notes": ["BoltzTraP2 interpolated the bands from 404 irreducible k-points. The sums over the Fermi surface are at 300 K, without spin–orbit coupling. The plasma frequency is Drude's, unscreened. All electrons are taken to have one mean free path λ, which isn't calculated. Correlations that make electrons heavier are left out."], "values": {"plasma_frequency_eV": 3.3, "rms_fermi_velocity_1e5_m_per_s": 4.06, "resistivity_times_mean_free_path_1e-16_ohm_m2": 20.2, "lowest_plasma_frequency_eV": 3.26, "highest_plasma_frequency_eV": 3.39, "resistivity_times_mean_free_path_along_best_axis_1e-16_ohm_m2": 18.2, "resistivity_times_mean_free_path_along_worst_axis_1e-16_ohm_m2": 21.4}, "structure": {"cell": {"a": 10.234, "c": 4.037}, "sites": [["Sc", "8h", 0.1314, 0.2296, 0], ["Pd", "2a", 0, 0, 0], ["Pd", "8h", 0.3109, 0.4495, 0], ["Pt", "8h", 0.0886, 0.6174, 0]], "relaxed_in": "r²SCAN", "starting_structure": "a calculated one from the Alexandria database"}, "ground_state": {"method": "r²SCAN", "program": "dft", "energy_above_hull_meV_per_atom": 82, "magnetic_order": "none"}, "notes_on_the_results": {"notes": ["The plasma frequency is 3.26 eV in the ab plane and 3.39 along c, with a root mean square of 3.30. On their own k-mesh, these sums have 0.41 states per eV and atom at the Fermi level.", "The resistivity times λ is 21.4 × 10⁻¹⁶ Ω m² in the ab plane and 18.2 along c, with a harmonic mean of 20.2."]}, "run_times": {"this_property": ["r²SCAN single point with band energies, 5 runs (13 atoms, 320 k-points): from 8 s (bands at 56 k-points) to 37 s (bands at 320 k-points) on 16 vCPUs, summing to 2.0 min.", "BoltzTraP2, band interpolation and Boltzmann transport, 3 runs (13 atoms, 5 bands): from 2 s (56 irreducible k-points) to 3 s (404 irreducible k-points) on 4 vCPUs (AMD EPYC), summing to 7 s.", "Together these used 32 vCPU-minutes."]}}